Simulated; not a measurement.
{"formula": "HfPdSn", "space_group": "F-43m", "property": "barrier to an atom's migration", "of": {"atom": "Hf", "mechanism": "interstitial", "path": "the easiest"}, "method": {"name": "r²SCAN in a supercell, on paths from nudged elastic bands in the learned potential PET-MAD", "program": "The DFT code, with UPET 0.3.1 and ASE 3.30 for the paths", "known_error": "For insulators' own interstitials we have compared only four barriers with measurements, and plain r²SCAN was 0.2 to 0.4 eV too low for F in three fluorites, and 0.06 for Ag in AgBr; the highest of those barriers is about 1.0 eV."}, "notes": ["The barrier is the least energy, above the lowest form of one isolated interstitial, at which the hops that were found join into an endless path. The energy to make the interstitial, its binding to other defects, and zero-point motion are left out.", "The supercell has 48 atoms and repeats every 11.0 Å, with the crystal's lattice held. The supercell is neutral, but its interstitial may pass charge to the crystal's bands, and a real one may be charged.", "The potential's own figures, the hops' lengths and the size corrections come from structures that the learned potential PET-MAD relaxed and DFT didn't. The potential was trained on r²SCAN.", "Each energy has its own size correction, for the strain between the defect and its periodic copies, which the potential finds in a cell of 192 atoms.", "For such a defect a potential can be much farther from DFT than for a simple ion in a salt.", "Fixed settings of the search for hops, unless a run says otherwise: BFGS relaxes the defect's forms to 0.015 eV/Å or for 150 steps, whichever comes first. Each hop is first relaxed halfway along, in up to 5 of the roomiest ways past the atoms in between. Only hops that may bear on a barrier, and a few more, get a band, by one of those ways. Another way gets one only if its middle lies below that band's top, so a lower way can be missed. A band starts with 5 to 9 images between its ends, and has springs of 1 eV/Å² and the improved tangent. FIRE moves it to 0.3 eV/Å or for 25 steps, and then, with its top image climbing and looser limits for the others, to 0.04 eV/Å or for 80 steps. A band that passes a resting place is split there. A top image that hasn't settled is then moved on its own, by BFGS. A hop is given up if its ends relax to other places, if over 0.12 eV/Å is left on its top image, or if an atom jumps over 2.2 Å between images. In a larger cell BFGS relaxes each form and saddle to 0.01 eV/Å or for 110 steps, with a saddle kept from moving along its unstable mode, or along its band if none is found. It counts as lost there if its fastest atom's distance to one of its 4 nearest neighbours changes by over 0.3 Å. Any band still running 120 minutes into the search is stopped, and so is any relaxation at 180 minutes.", "Fixed settings of the denser bands in PET-MAD: up to 12 hops that still have no saddle, and may decide the easiest path or the barrier that was asked for, get such bands from two starts, and keep the lower. Those have 7 to 35 images between their ends, whatever number the run has set, and springs of 5 eV/Å². FIRE moves them whole for up to 250 steps, and only then do their top images climb, by BFGS. They are given up 220 minutes into the search, and in this potential the search's other two limits on time are 180 minutes longer than usual.", "Fixed settings of DFT's correction of a hop: it takes up to 10 quasi-Newton steps, which start from the potential's force constants and move no atom over 0.2 Å. They end once the next is predicted to change the energy by under 0.02 eV, or 0.06 after the last that is allowed, and that change is added. A saddle whose first forces reach 0.15 eV/Å (rms) is also tested by a step off it, if any step is left.", "The values leave out spin–orbit coupling.", "The remaining notes are on the crystal's structure and ground state.", "In an intermetallic compound, boride, carbide or silicide of a transition metal, the gap in r²SCAN can be too wide as well as too narrow."], "structure": {"cell": {"a": 6.323}, "sites": [["Hf", "4a", 0, 0, 0], ["Pd", "4c", 0.25, 0.25, 0.25], ["Sn", "4b", 0.5, 0.5, 0.5]], "relaxed_in": "r²SCAN", "starting_structure": "a measured one from the Crystallography Open Database"}, "values": {"barrier_eV": 2.37, "path_crosses_the_crystal": "in all three directions", "hops_calculated_in_DFT": [{"between": "two like interstitial sites", "atoms_move_in_step": false, "atoms_move_by_Å": [2.74, 2.74], "saddle_above_the_lowest_form_eV": 2.37}], "neighbours_of_the_atom_that_moves_fastest_at_the_saddle": {"at_the_limiting_saddle": "3 Pd at 2.76 to 2.81 Å and 3 Sn at 2.77 to 2.84 Å", "nearest_other_atom_there": "Hf at 3.15 Å", "nearest_Pd_there_had_they_not_moved": "2.72 to 2.76 Å", "nearest_Pd_when_it_is_on_its_lattice_site": "4 at 2.74 Å"}, "size_correction_in_the_barrier_eV": -0.01, "by_the_learned_potential_alone": {"barrier_eV": 2.36, "energies_along_the_limiting_hop_without_size_correction_eV": [0.0, 0.66, 1.6, 2.16, 2.37, 2.22, 2.36, 2.21, 1.69, 0.66, 0.0]}}, "ground_state": {"method": "r²SCAN", "program": "dft", "energy_above_hull_meV_per_atom": 0, "magnetic_order": "none"}, "notes_on_the_results": {"notes": ["As the potential relaxes it, without DFT, the interstitial is at (0.25, 0.25, 0.75), with 4 Sn at 2.80 Å, 4 Hf at 2.91 Å and 6 Pd at 3.15 Å.", "In the potential, and before any correction for the cell's size, the limiting hop has a resting place on the way, 0.15 eV below the saddle.", "With the interstitial at rest the supercell has a filled level that is no lower than the bottom of the crystal's conduction band, so the interstitial itself is probably charged.", "The supercell's net moment is 3.0 μB with the interstitial at rest, and 3.1 at the saddle, where the moving Hf has 0.5. Each was started from one pattern of spins, and other states of the spins or orbitals, which weren't searched, could shift the barrier.", "On the potential's interstitial and saddle, r²SCAN found forces of 0.17 eV/Å (rms). Relaxing them in r²SCAN moved atoms by up to 0.06 Å. That took 1 step for the interstitial and 2 steps for the saddle.", "In the supercell the potential has 2.37 eV for the saddle that limits its own easiest path, and on the same structures, with no atom moved, a second potential, PET-OMat, has 2.06 eV.", "The search follows a limited number of forms and hops, and can miss a lower path. Of 2 candidate hops, 1 was followed to a saddle. The search dropped 1 of the 2 beforehand, for lying over about 5 eV halfway or for sliding to another resting place."]}, "run_times": {"this_property": ["The learned potential PET-MAD, relaxations and nudged elastic bands for an interstitial's hops, then single points of the smaller cell in PET-OMat (49 atoms, at least 1 path, minima and saddles relaxed again with 193 atoms): 9.5 min on 16 vCPUs (AMD EPYC).", "The learned potential PET-MAD, finite-difference Hessian to precondition DFT's steps, 2 runs (49 atoms): 38 to 41 s each on 4 vCPUs (AMD EPYC).", "r²SCAN single point, 2 runs (49 atoms, 2×2×2 k-mesh, spin-polarised): 65 to 72 s each on 4 vCPUs (AMD EPYC).", "r²SCAN single point, 4 runs (49 atoms, 2×2×2 k-mesh, spin-polarised): 43 to 69 s each on 16 vCPUs (AMD EPYC), summing to 3.5 min.", "Together these used 3.7 vCPU-hours."]}}